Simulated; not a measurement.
{"formula": "Y2Pd3Ga5", "space_group": "Cmc2_1", "property": "electric field gradients and quadrupole couplings", "method": {"name": "r²SCAN", "program": "our DFT code", "known_error": "In our tests on 74 crystals, 83 quadrupole couplings of various elements lay typically 10% from the measured ones, and within 25% four times in five, though small ones can be far off."}, "notes": ["The gradients are for atoms at rest. Vzz is the tensor's principal value of largest size. A coupling is the size of eQVzz/h, for the isotope's tabulated quadrupole moment Q (Stone, IAEA, INDC(NDS)-0833, 2021). A site's number counts its element's sites in the structure's order."], "caution": "Some of these results are doubtful; see the notes after them.", "values": {"sites": {"Y1": {"Vzz_1e21_V_per_m2": -2.81, "asymmetry": 0.92}, "Y2": {"Vzz_1e21_V_per_m2": 4.35, "asymmetry": 0.38}, "Pd1": {"Vzz_1e21_V_per_m2": 10.3, "asymmetry": 0.13, "isotope": "105Pd", "quadrupole_coupling_size_MHz": 164, "highest_NQR_line_MHz": 49.0}, "Pd2": {"Vzz_1e21_V_per_m2": null}, "Pd3": {"Vzz_1e21_V_per_m2": 7.55, "asymmetry": 0.11, "isotope": "105Pd", "quadrupole_coupling_size_MHz": 120, "highest_NQR_line_MHz": 36.0}, "Ga1": {"Vzz_1e21_V_per_m2": 9.92, "asymmetry": 0.21, "Vzz_axis": "at 89° to its shortest bond (to Pd)", "isotope": "69Ga", "quadrupole_coupling_size_MHz": 41.0, "highest_NQR_line_MHz": 20.7}, "Ga2": {"Vzz_1e21_V_per_m2": -4.3, "asymmetry": 0.48, "Vzz_axis": "at 38° to its shortest bond (to Pd)", "isotope": "69Ga", "quadrupole_coupling_size_MHz": 17.8, "highest_NQR_line_MHz": 9.21}, "Ga3": {"Vzz_1e21_V_per_m2": 3.72, "asymmetry": 0.53, "Vzz_axis": "at 85° to its shortest bond (to Pd)", "isotope": "69Ga", "quadrupole_coupling_size_MHz": 15.4, "highest_NQR_line_MHz": 8.03}, "Ga4": {"Vzz_1e21_V_per_m2": -5.74, "asymmetry": 0.91, "Vzz_axis": "at 17° to its shortest bond (to Pd)", "isotope": "69Ga", "quadrupole_coupling_size_MHz": 23.7, "highest_NQR_line_MHz": 13.4}, "Ga5": {"Vzz_1e21_V_per_m2": 6.75, "asymmetry": 0.57, "Vzz_axis": "along c (towards a neighbouring Pd)", "isotope": "69Ga", "quadrupole_coupling_size_MHz": 27.9, "highest_NQR_line_MHz": 14.7}}}, "structure": {"cell": {"a": 4.364, "b": 24.611, "c": 6.682}, "sites": [["Y", "4a", 0, 0.016, 0], ["Y", "4a", 0, 0.3252, 0.0241], ["Pd", "4a", 0, 0.1058, 0.7286], ["Pd", "4a", 0, 0.275, 0.5359], ["Pd", "4a", 0, 0.4462, 0.7867], ["Ga", "4a", 0, 0.1042, 0.3333], ["Ga", "4a", 0, 0.2058, 0.8329], ["Ga", "4a", 0, 0.2087, 0.2331], ["Ga", "4a", 0, 0.3775, 0.4866], ["Ga", "4a", 0, 0.4494, 0.1849]], "relaxed_in": "r²SCAN", "starting_structure": "a calculated one from the Alexandria database"}, "ground_state": {"method": "r²SCAN", "program": "our DFT code", "energy_above_hull_meV_per_atom": 33, "magnetic_order": "none"}, "notes_on_the_results": {"notes": ["In 10²¹ V/m², Vzz comes out as −1.14 (asymmetry 0.73) at Pd2. That isn't given as a value, since it changes much with the k-points.", "By Löwdin's projections, Ga1's p orbital along the axis of Vzz holds 0.60 electrons, and the two across it 0.82 each on average; Ga4's p orbital along the axis of Vzz holds 0.77 electrons, and the two across it 0.65 each on average; Ga5's p orbital along the axis of Vzz holds 0.71 electrons, and the two across it 0.86 each on average. These counts move charge from anions to cations, so they compare only between sites with like neighbours, and to about 0.03 electron. In our tests such counts followed large changes of a gradient, but not always those of about 10%.", "The gradient at Pd1 and Pd3 is what is left of large parts that cancel. In our repeats of gradients over 0.3 × 10²¹ V/m² that passed our other checks, our DFT code's and VASP's sizes differed by over a quarter at 3 of 36 sites of Pd and 12 of 55 of Pt.", "At Y1, Y2, Pd1 and Pd3, a coarser mesh of k-points may change the gradient by up to a quarter, or by 0.04 × 10²¹ V/m² where it is small.", "Where the asymmetry is near 1, Vzz's sign and axis say little.", "The remaining notes are on the crystal's structure and ground state.", "The crystal lies 33 meV per atom above another structure of this formula, one from Alexandria in space group Ibam."]}, "run_times": {"this_property": ["Our DFT code, r²SCAN single point with electric field gradients, 2 runs (20 atoms): 77 s (336 k-points) and 83 s (560 k-points) on 16 vCPUs (Intel Xeon).", "Our DFT code, r²SCAN single point (20 atoms, 336 k-points): 92 s on 16 vCPUs (Intel Xeon).", "Together these used 67 vCPU-minutes."]}}